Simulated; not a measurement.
{"reaction": "TeMe(NMe2) → TeMe + NMe2", "what": "Loss of NMe2 from (dimethylamido)(methyl)tellurium as a radical, in the gas", "ligands": {"Me": "methyl", "NMe2": "dimethylamido"}, "about": "Each species is calculated as one uncharged molecule in vacuum, in its lowest form found, whatever its form in a real solid, liquid or vapour. Molecules are chosen to fill series, and some have never been made.", "series": ["Loss of NMe2 from MMe(NMe2) as a radical, in the gas", "Loss of X from TeMeX as a radical, in the gas", "Loss of NMe2 from Te(NMe2)Z as a radical, in the gas"], "method": {"program": "The DFT code, in Gaussian basis sets, with all electrons and scalar relativity (X2C).", "structures": "Shapes, conformers and spins were searched with the learned potential OrbMol-v2. The lowest few of each spin were then relaxed in PBE0-D3(BJ), which also gave the harmonic vibrations. That used x2c-TZVPPall on C and H, and the energies' basis on other atoms.", "energies": "Single points on those structures, each with a search for lower electronic states, in x2c-TZVPPall (quadruple zeta from K on) with added diffuse functions, and with no counterpoise correction. Open shells are unrestricted, and so is a singlet where that lowers it. Each species has the spin that is lowest in ωB97M-V, which is the main method. ωB97M(2) is a double hybrid.", "CCSD(T)": "On restricted Hartree–Fock orbitals, in x2c-TZVPPall, plus MP2's change on going to x2c-QZVPPall with added diffuse functions. Hf to Hg instead have cc-pwCVTZ-PP and cc-pwCVQZ-PP, with core potentials. The valence is correlated, with any shells just under it, and the rest is frozen. It isn't extrapolated to a complete basis.", "thermal_terms": "An ideal gas at 1 bar, of rigid rotors with PBE0-D3(BJ)'s unscaled harmonic vibrations. The entropy of modes under about 100 cm⁻¹ is damped by Grimme's formula. Only one conformer counts, so entropies and free energies of floppy molecules are rough. All the methods share these terms, and the spin–orbit shift.", "charges_and_bond_orders": "Intrinsic charges and spin populations come from the DFT code's own form of intrinsic atomic orbitals, and bond orders are Wiberg–Mayer indices in similar orbitals.", "spin_orbit_coupling": "Its shift is that of self-consistent two-component PBE0, in a triple-zeta basis with spin–orbit core potentials on heavy atoms. A light degenerate radical has its first-order lowering instead, and a free F, Cl or Br atom has its hydride's shift plus that lowering (an atom's from the DFT code's built-in PBE atom)."}, "check_against_measurements": "This reaction counts as unchecked, as the check had too few cases like it. On 36 measured main-group bond enthalpies (nearly all to H, halogens or alkyls, and none of them to Ga or In), ωB97M-V is off by a mean of 10 kJ/mol (3.1%), and passes the marks that were set beforehand.", "check_of_the_search": "Of 139 random reactions that were searched again, with 2.5 times the effort and other random starts, 0 of 263 species and 2 of 32 saddles came out over 4 kJ/mol lower. The largest fall in a barrier was 41 kJ/mol (13%). The reaction enthalpies moved by a mean of 0.1 kJ/mol (0.04%). That leaves out 1 whose repeat hadn't ended.", "doubts": ["TeMe has a degenerate ground state, whose spin–orbit lowering (about 22 kJ/mol to first order) is treated only roughly, and may be missed in part or wholly. Every method shares that error."], "products_less_reactants": {"enthalpy_at_298_K_kJ_per_mol": {"ωB97M-V": 165.1, "PBE0-D3(BJ)": 161.5, "r²SCAN-D4": 147.7, "ωB97M(2)": 179.1, "CCSD(T)": 176.1}, "agreement": "The 5 values agree on its sign. They span 31 kJ/mol, or 19% of ωB97M-V's.", "its_parts_kJ_per_mol": {"ωB97M-V electronic energy": 201.9, "spin–orbit shift": -23.1, "PBE0-D3(BJ) zero-point energy": -16.6, "heating to 298 K": 2.9}, "PBE0-D3(BJ)_entropy_at_298_K_J_per_mol_K": 172, "ωB97M-V_Gibbs_energy_at_1_bar_kJ_per_mol": {"298 K": 114, "500 K": 78, "700 K": 44}, "D3(BJ)_dispersion's_part_of_PBE0's_value_kJ_per_mol": 13.4}, "the_broken_bond_in_PBE0-D3(BJ)": {"ligand": "NMe2", "distances_Å": {"Te–N": 2.018}, "bond_order": 0.91, "relaxed_force_constant_N_per_m": 246, "ligand's_intrinsic_charge_e": -0.28, "ligand's_Bader_charge_e": -0.43, "electronic_energy_to_part_the_unrelaxed_fragments_kJ_per_mol": 200, "their_relaxation_afterwards_kJ_per_mol": {"the rest": 0, "the ligand": -3}}, "ceilings_on_the_rate": {"method": "A rough ceiling, as no path was searched: the equilibrium constant, times the rate at which the two products would rejoin if every collision of hard spheres 5 Å across did so, and at most kT/h. A barrier to rejoining, a change of spin or the need to line up makes the real rate lower, perhaps by powers of ten. It's the forward rate alone, in the high-pressure limit, so a small molecule at a reactor's pressure can be far slower, and a surface far faster. The rates aren't checked against measurements, and an error of 10 kJ/mol changes one 8-fold at 300 °C. The methods share their entropies, whose error can be tenfold too, and isn't in the spread.", "200 °C": {"log10_of_the_rate_per_s": {"ωB97M-V": 0.6, "PBE0-D3(BJ)": 1.0, "r²SCAN-D4": 2.6, "ωB97M(2)": -0.9, "CCSD(T)": -0.6}, "spread_across_methods_in_powers_of_ten": 3.5, "in_ωB97M-V": {"set_by": "the products' parting", "ΔH_kJ_per_mol": 164, "log10_of_the_prefactor_of_exp(−ΔH/RT)_per_s": 18.7}}, "300 °C": {"log10_of_the_rate_per_s": {"ωB97M-V": 3.8, "PBE0-D3(BJ)": 4.1, "r²SCAN-D4": 5.4, "ωB97M(2)": 2.5, "CCSD(T)": 2.8}, "spread_across_methods_in_powers_of_ten": 2.9, "in_ωB97M-V": {"set_by": "the products' parting", "ΔH_kJ_per_mol": 163, "log10_of_the_prefactor_of_exp(−ΔH/RT)_per_s": 18.6}}, "400 °C": {"log10_of_the_rate_per_s": {"ωB97M-V": 6.0, "PBE0-D3(BJ)": 6.3, "r²SCAN-D4": 7.3, "ωB97M(2)": 4.9, "CCSD(T)": 5.1}, "spread_across_methods_in_powers_of_ten": 2.4, "in_ωB97M-V": {"set_by": "the products' parting", "ΔH_kJ_per_mol": 162, "log10_of_the_prefactor_of_exp(−ΔH/RT)_per_s": 18.6}}}, "species": [{"species": "TeMe(NMe2)", "name": "(dimethylamido)(methyl)tellurium", "formula": "C3H9NTe", "spin": "singlet", "starts_relaxed": {"by the learned potential": 24, "by DFT, until clearly higher": 2}, "in_PBE0-D3(BJ)": {"bonds_to_the_centre": [{"ligand": "Me", "count": 1, "distances_Å": {"Te–C": 2.145}, "bond_order": 0.95, "relaxed_force_constant_N_per_m": 208, "ligand's_intrinsic_charge_e": -0.17}, {"ligand": "NMe2", "count": 1, "distances_Å": {"Te–N": 2.018}, "bond_order": 0.91, "relaxed_force_constant_N_per_m": 246, "ligand's_intrinsic_charge_e": -0.28}], "angles_degrees": {"C–Te–N": [99]}, "centre's_charge_e": {"intrinsic": 0.45, "Bader": 0.67}, "dipole_moment_D": 1.53, "highest_filled_level_eV": -5.84, "orbital_gap_eV": 5.13, "zero_point_energy_kJ_per_mol": 310.4, "entropy_at_298_K_J_per_mol_K": 370, "strongest_harmonic_infrared_bands_[cm⁻¹,km/mol]": [[980, 53], [1228, 35], [1482, 26], [2964, 143], [3046, 90]], "atoms_Å": "Te 0.000 0.000 0.000; C 0.598 1.946 -0.676; H 1.596 1.907 -1.106; H 0.554 2.659 0.143; H -0.115 2.238 -1.448; C 2.782 -0.481 0.841; N 1.443 -0.331 1.371; C 1.413 0.536 2.530; H 2.780 -1.183 0.008; H 3.433 -0.881 1.627; H 3.226 0.466 0.497; H 1.751 1.563 2.318; H 0.405 0.583 2.939; H 2.078 0.126 3.299"}}, {"species": "TeMe", "name": "methyltellurium", "formula": "CH3Te", "spin": "doublet", "⟨S²⟩_in_ωB97M-V": 0.753, "starts_relaxed": {"by the learned potential": 16, "by DFT, until clearly higher": 3}, "in_PBE0-D3(BJ)": {"bonds_to_the_centre": [{"ligand": "Me", "count": 1, "distances_Å": {"Te–C": 2.135}, "bond_order": 1.03, "relaxed_force_constant_N_per_m": 219, "ligand's_intrinsic_charge_e": -0.12}], "centre's_charge_e": {"intrinsic": 0.12, "Bader": 0.19}, "centre's_intrinsic_spin_population": 1.0, "dipole_moment_D": 1.29, "highest_filled_level_eV": -5.91, "orbital_gap_eV": 2.19, "zero_point_energy_kJ_per_mol": 91.1, "entropy_at_298_K_J_per_mol_K": 263, "strongest_harmonic_infrared_bands_[cm⁻¹,km/mol]": [[441, 16], [544, 4], [1250, 7], [1456, 10], [3070, 5]], "atoms_Å": "Te 0.000 0.000 0.000; C -0.967 1.304 1.387; H -1.546 2.053 0.854; H -0.231 1.764 2.041; H -1.639 0.683 1.980"}}, {"species": "NMe2", "name": "dimethylaminyl radical", "formula": "C2H6N", "smiles": "C[N]C", "spin": "doublet", "⟨S²⟩_in_ωB97M-V": 0.754}], "run_times": ["search over shapes, conformers and spins, with the learned potential OrbMol-v2, 3 runs (5 to 14 atoms): 11 to 55 s each on 4 vCPUs (AMD EPYC).", "PBE0-D3(BJ) relaxations and vibrations, in the DFT code, 3 runs (5 to 14 atoms): 16 to 223 s each on 4 vCPUs (AMD EPYC).", "single points in four functionals, with PBE0's charges and bond orders, in the DFT code, 3 runs (5 to 14 atoms): 31 to 178 s each on 4 vCPUs (AMD EPYC).", "PBE0 single points without and with spin–orbit coupling, in the DFT code, 3 runs (5 to 14 atoms): 15 to 23 s each on 4 vCPUs (AMD EPYC).", "CCSD(T) in a triple-zeta basis, and MP2 in a quadruple-zeta one, in the DFT code (14 atoms): 67 s on 16 vCPUs (Intel Xeon).", "CCSD(T) in a triple-zeta basis, and MP2 in a quadruple-zeta one, in the DFT code, 2 runs (5 to 9 atoms): 28 to 40 s each on 8 vCPUs (AMD EPYC).", "PBE0-D3(BJ) single points of the two unrelaxed fragments, in the DFT code (5 atoms): 11 s on 4 vCPUs (AMD EPYC)."]}